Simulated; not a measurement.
{"property": "adsorption energy", "adsorbate": "Al(iBu)3", "adsorbate_name": "triisobutylaluminium", "adsorbate_formula": "C12H27Al", "surface": "α-cristobalite SiO₂(101) with 4.9 single silanols per nm²", "series": ["Adsorption of compounds of Al on α-cristobalite SiO₂(101) with 4.9 single silanols per nm², changing the ligands", "Adsorption of Al(iBu)3 on the metals, nitrides and oxides that meet in selective deposition, changing the surface"], "definition": "The energy of the slab with one adsorbate, less those of the relaxed clean slab and the free adsorbate, so that a negative one means binding. It has no zero-point, thermal or spin–orbit term.", "method": "Plane-wave PAW DFT, with a dipole correction and Gaussian smearing of 0.01 eV, extrapolated to none. r²SCAN+rVV10 relaxed the slabs at a cutoff of 570 eV with the Γ point. rev-vdW-DF2, RPBE-D3, HSE06-D3 and ωB97M-V are self-consistent single points on those structures, at 510 eV (570 for ωB97M-V). D3 is the dftd3 library's, with zero damping for RPBE and Becke–Johnson damping for HSE06. The free adsorbate is in a box, at Γ, relaxed from a conformer that the learned potential OrbMol chose. The DFT code's cutoffs are the middle of a smooth edge, and its single points have its search for lower electronic states. The slab's runs have no spin, and that with the adsorbate was tested for a magnetic state.", "slab": "The slab was cut from the bulk crystal, with two sheets of tetrahedra. Its lowest layers are held at the bulk's places, and their cut bonds are capped with H. Its top was annealed with the learned potential PET-MAD-S 1.6, and r²SCAN+rVV10 then chose among several forms. Its cell has 64 O, 32 Si and 16 H, and one adsorbate on one side, which is 0.61 per nm².", "search": "The learned potential PET-MAD with D3 and another learned potential proposed poses from 240 starts and 48 further moves. DFT took a few steps in 10 trials, and went on to relax 3. The search was for the whole molecule, and didn't look for its reactions, whose products may lie much lower. Starts were put in contact, so a barrier may lie between the gas and a structure here.", "known_errors": "Against 14 measured energies of small molecules on hydroxylated silica, r²SCAN+rVV10 failed our check. It missed them by 0.51 eV on average (95% of their mean), mostly binding too strongly, and changes between like cases by 0.30 eV (326%). The other methods' errors in the energies were 83% in rev-vdW-DF2, 78% in RPBE-D3, 101% in HSE06-D3 and 93% in ωB97M-V. All but one of those cases set a powder against the best site of a small patch of glass, which has deep hollows and strained Si. They leave out additions across a Si–O bond, by a rule made after the first results. On quartz, the one crystal, r²SCAN+rVV10's error was 5%. None of those adsorbates had Al. In 76 adsorptions of molecules on silicon and, less often, its oxide and nitride, mostly weak ones, the mean differences from our values corrected to CCSD(T) were 8% (0.05 eV) for r²SCAN+rVV10, 10% for rev-vdW-DF2, 12% for ωB97M-V, 15% for RPBE-D3 and 17% for HSE06-D3. In 70 random cases, two searches that were at least as thorough as this one differed by over 0.05 eV in five (by up to 1.2 eV, or about 50%), and in a sixth only one of them found a minimum with the molecule whole. So a lower structure is missed in a few per cent or more. In 25 cases, 1.3 to 2 times the area moved the energy by 0.02 eV on average (1%), and 0.19 at most. In 27 cases on nine crystalline faces, a slab half as thick again moved it by 0.01 eV on average (1%) and 0.08 at most, but on rutile TiO₂(110) the thickness moved it by up to 0.3 eV (12%).", "adsorption_energy_eV": {"r²SCAN+rVV10": -1.45, "rev-vdW-DF2": -1.25, "RPBE-D3": -1.21, "HSE06-D3": -1.51, "ωB97M-V": -1.47}, "agreement": "The 5 functionals agree on the sign. They span 0.30 eV, or 21% of r²SCAN+rVV10's value.", "log10_of_the_desorption_rate_per_s": {"about": "Only an estimate, which takes the binding energy for the barrier. Its prefactor of 1e16 per second is assumed, and could be off by two or three powers of ten. Each 0.1 eV of error in the energy is about another, and r²SCAN+rVV10 mostly binds too strongly, so the true rate is probably higher, and may lie outside the range. A reaction may come first.", "150 °C": {"r²SCAN+rVV10": -1, "range_over_the_functionals": [-2, 2]}, "300 °C": {"r²SCAN+rVV10": 3, "range_over_the_functionals": [3, 5]}}, "in_r²SCAN+rVV10": {"geometry": {"about": "A bond here is a distance within 0.4 Å of the sum of two covalent radii, or 0.3 Å with H.", "binding": "Its Al is bonded to 1 O of the surface.", "bonds_to_the_surface": {"adsorbate Al (which had bonds to 3 C) to surface O (which had bonds to 1 H and 1 Si)": {"ang": [1.97], "bond_index_ICOBI": [0.36]}}, "height_of_its_lowest_C_over_the_outermost_O_ang": 1.65, "its_most_changed_bonds_free_and_adsorbed_ang": {"Al–C": [[1.969, 2.007], [1.964, 1.997], [1.967, 1.985]]}, "angles_free_and_adsorbed_deg": {"at its bonded Al": [[116.2, 121.9, 121.9], [114.8, 117.0, 121.0]]}, "largest_move_in_the_slab_but_for_H_ang": {"O": 0.4}, "shortest_distance_to_its_periodic_images_ang": 3.49}, "parts_of_the_energy_eV": {"straining_the_slab": 0.33, "straining_the_adsorbate": 0.29, "between_its_periodic_images_without_the_slab": -0.01, "joining_the_two_in_those_shapes": -2.06}, "rVV10's_term_within_the_whole_eV": -0.58, "bader_charges_e": {"net_on_the_adsorbate's_atoms": 0.06, "at_its_closest_bonds_before_and_after": {"adsorbate Al (which had bonds to 3 C)": [2.32, 2.39], "surface O (which had bonds to 1 H and 1 Si)": [-1.45, -1.53]}}, "dipole_of_the_free_adsorbate_debye": 0.29, "shift_of_the_vacuum_level_on_adsorption_eV": 0.15, "structure": {"about": "In Å, from the slab's nearest atom, with z along the outward normal.", "cell_ang": [[12.857, 0.0, 0.0], [-2.052, 12.692, 0.0], [0.0, 0.0, 32.0]], "adsorbate": ["Al 2.94 -2.71 1.23", "C 5.73 -0.56 1.09", "C 5.89 -2.08 1.12", "C 7.29 -2.44 1.62", "C 4.79 -2.75 1.95", "H 6.50 -0.09 0.48", "H 4.75 -0.26 0.70", "H 5.82 -0.15 2.11", "H 5.82 -2.44 0.08", "H 7.45 -3.52 1.59", "H 7.43 -2.11 2.65", "H 8.07 -1.97 1.00", "H 4.83 -2.34 2.98", "H 5.06 -3.81 2.08", "C 1.56 -0.90 3.63", "C 2.03 -0.12 2.40", "C 1.27 1.20 2.28", "C 1.92 -0.99 1.14", "H 2.15 -1.81 3.79", "H 1.64 -0.30 4.53", "H 0.52 -1.20 3.51", "H 3.10 0.12 2.54", "H 1.43 1.83 3.16", "H 1.59 1.76 1.40", "H 0.20 1.01 2.19", "H 2.20 -0.40 0.25", "H 0.86 -1.29 1.00", "C 2.74 -5.38 3.61", "C 2.48 -5.59 2.12", "C 1.65 -6.86 1.91", "C 1.81 -4.34 1.51", "H 3.25 -6.24 4.05", "H 3.36 -4.49 3.78", "H 1.80 -5.23 4.14", "H 3.46 -5.73 1.65", "H 1.42 -7.04 0.85", "H 2.16 -7.75 2.30", "H 0.69 -6.77 2.42", "H 1.43 -4.63 0.51", "H 0.92 -4.11 2.10"], "nearest_atoms_of_the_slab": ["H 0.00 0.00 0.00", "H -0.13 -3.62 -0.13", "O 3.30 -3.05 -0.67", "H 3.10 -6.37 -0.21", "H 3.35 -4.02 -0.82", "O 4.66 -1.13 -1.94", "O 3.36 -5.99 -1.05", "O -0.34 -3.09 -0.91", "O 2.08 -1.34 -2.33", "O -0.69 0.46 -0.50", "O 8.98 0.10 -0.92", "H 9.87 0.01 -0.54", "O 5.78 -4.48 -2.33", "Si 3.43 -2.16 -2.07", "O 0.38 -5.15 -2.44", "O 6.98 -5.99 -0.49", "O 7.19 -0.93 -2.61", "O 5.80 1.24 -2.45", "O 0.93 2.09 -1.89", "Si 5.72 -0.32 -2.86", "O -0.75 -7.52 -1.91", "Si -0.48 -3.78 -2.36", "H 6.07 3.32 -0.53", "O 1.73 -7.33 -2.75", "H 8.77 2.61 -0.40", "Si 8.75 -0.58 -2.38", "Si -0.34 1.09 -1.95", "O 8.36 -4.26 -1.92"]}}, "orbital_levels_from_the_vacuum_eV": {"about": "A thin slab's edges differ from a thick crystal's, and may be those of either face. An empty level within 1.2 eV of the vacuum is left out.", "r²SCAN+rVV10": {"clean_slab_over_the_whole_zone": {"highest_filled": -8.31, "lowest_empty": -1.59}, "free_adsorbate": {"highest_filled": -5.87}, "with_the_adsorbate_on_the_mesh": {"highest_filled": -5.68, "lowest_empty": -1.67, "shares_of_those_on_the_adsorbate": [0.98, 0.11]}}, "HSE06": {"clean_slab_over_the_whole_zone": {"highest_filled": -9.17, "lowest_empty": -1.4}, "free_adsorbate": {"highest_filled": -6.48}, "with_the_adsorbate_on_the_mesh": {"highest_filled": -6.26, "lowest_empty": -1.43, "shares_of_those_on_the_adsorbate": [0.98, 0.17]}}}, "runs_below": "They are those on the slab with its adsorbate, and any that ran out of memory. The references' had like inputs, and are left out with their warnings. The first steps were stopped after six on purpose, which the DFT code can call a failure.", "run_times": ["relaxations with a learned potential, and not DFT (152 atoms): 71 s on one shared H100.", "search for poses with the learned potential PET-MAD-S 1.6.0 and D3 (152 atoms): 2,401 s on 16 vCPUs (AMD EPYC).", "r²SCAN+rVV10 first steps from several poses in the DFT code, 3 runs (152 atoms): 262 to 561 s each on 8 vCPUs (AMD EPYC).", "r²SCAN+rVV10 relaxation, 3 runs (152 atoms): 87 to 246 s each on 8 vCPUs (AMD EPYC, Intel Xeon).", "run in the DFT code that needed more memory, 2 runs: 73 to 101 s each on 8 vCPUs (AMD EPYC).", "r²SCAN+rVV10 single point, 2 runs (152 atoms): 94 to 180 s each on 16 vCPUs (AMD EPYC).", "rev-vdW-DF2 and RPBE single points (152 atoms): 76 s on 8 vCPUs (AMD EPYC).", "HSE06 single point (152 atoms): 21 s on one H200.", "ωB97M-V single point (152 atoms): 31 s on one H200."]}